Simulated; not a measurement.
{"formula": "Ca5CoO6", "space_group": "C2/m", "property": "band gap and magnetic moments under pressure", "method": {"name": "r²SCAN+U (U = 2.3 eV on Co), from cells of slightly less and more volume with the shape and atoms relaxed, at 0 K", "program": "dft", "known_error": "In our tests of r²SCAN on nine mostly stiff crystals without moments, the gap's dE/d ln V was on average 1.0 eV from the measured one and its dE/dP 7 meV per GPa, though a soft crystal's error per GPa can be many times that, and those tests say nothing of a magnet's slopes."}, "notes": ["The remaining notes are on the crystal's structure and ground state.", "In our tests on oxides, the gap in r²SCAN with a U missed measured ones by 0.5 eV on average, and was about as often too wide as too narrow.", "r²SCAN+U can choose the wrong magnetic order, or give one to a crystal that really has none."], "caution": "Some of these results are doubtful; see the notes after them.", "values": {"gap_slope_with_pressure_meV_per_GPa": -7.8, "gap_slope_with_log_volume_eV": 0.98, "least_direct_gap_slope_with_log_volume_eV": 0.85, "log_moment_slope_with_log_volume": -0.02, "hydrostatic_bulk_modulus_GPa": 125}, "structure": {"cell": {"a": 5.76, "b": 10.001, "c": 5.757, "beta": 109.44}, "sites": [["Ca", "2a", 0, 0, 0], ["Ca", "4g", 0, 0.3361, 0], ["Ca", "4h", 0, 0.1675, 0.5], ["Co", "2d", 0, 0.5, 0.5], ["O", "4i", 0.2593, 0, 0.7417], ["O", "8j", 0.2434, 0.3385, 0.7457]], "relaxed_in": "r²SCAN+U (U = 2.3 eV on Co)", "starting_structure": "a calculated one from the Alexandria database"}, "ground_state": {"method": "r²SCAN+U", "program": "dft", "energy_above_hull_meV_per_atom": 39, "band_gap_eV": 3.21, "magnetic_order": "ferromagnetic", "kind_of_order_is_decided_in_this_method": false}, "notes_on_the_results": {"notes": ["With 2% less and more volume (steps of 0.02 in ln V), and the shape and atoms relaxed, in the same magnetic order, the pressure changes by +2.61 and −2.39 GPa, which is a bulk modulus of 125 GPa. Each 1% of volume changes a by 0.33%, b by 0.34% and c by 0.33%, and the angles too.", "The r²SCAN+U gap changes by −22 meV when squeezed and by +17 meV when stretched, so dE/d ln V is 0.98 eV and dE/dP is −7.8 meV per GPa.", "The least direct gap changes by −19 meV when squeezed and by +15 meV when stretched, so its dE/d ln V is 0.85 eV and its dE/dP is −6.8 meV per GPa.", "The integral of the spin density's size, which is 0.26 μB per atom, changes by +0.03% when squeezed and by −0.03% when stretched, so d ln m/d ln V is −0.02. The net moment doesn't change.", "A slope of under 1 eV in the volume is within the method's error, so even its sign is unsure.", "The remaining notes are on the crystal's structure and ground state.", "The magnetic order is undecided, since the lowest states are too close to rank with confidence.", "The gap depends on the order: in r²SCAN+U and on the same k-points, another state, with opposed spins and no net moment, has a gap that is 0.14 eV wider."]}, "run_times": {"this_property": ["r²SCAN+U relaxation in a fixed cell, 7 runs (12 atoms, 294 k-points, spin-polarised): from 17 s (1 step) to 49 s (4 steps) on 16 vCPUs (AMD EPYC), summing to 3.6 min.", "r²SCAN+U single point with band energies, 3 runs (12 atoms, 294 k-points, bands at 78 k-points, spin-polarised): 18 to 23 s each on 16 vCPUs (AMD EPYC), summing to 61 s.", "Together these used 74 vCPU-minutes."]}}